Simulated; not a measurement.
{"series": "Fluorite oxides with 4 Ti on cation sites, in a cell of 32 formula units, as a (001) film at 0% strain", "what_changes": "the host", "about": "These values are gathered from the members' own records, and the series may have further members that aren't given here. A pair of members is compared in the methods that have both. The methods disagree on it if two put it in opposite orders, each by more than any stated margin, and it's otherwise too close to tell if one is within that margin. Signs are counted likewise. A percentage is null where the mean size is within the margin. Agreement between methods doesn't show that they're right.", "quantities": [{"quantity": "the monoclinic (P2₁/c) phase's energy over that of the polar phase in the film's named orientation, in meV per formula unit", "methods_and_checks": ["DFT, from structures that the learned potential PET-MAD proposed. Each semilocal functional has its own relaxations, and any other method is a single point on those of r²SCAN+rVV10. A film is a bulk cell, strained from its own composition's stress-free polar phase. This phase takes its lowest orientation on that plane in r²SCAN+rVV10, while the polar one that it's set against isn't turned. The other methods mostly keep that orientation, which needn't be their lowest. The nearest checks against measurements follow, for r²SCAN+rVV10. The tetragonal phase's energy over the monoclinic's at 0 K, against the heats of that change in hot HfO2 and ZrO2: 28% too high on 2 values (mark 30%); the change is 98% off. This missed our marks. Whether the dopants with which one lab found a high remanent polarisation (Y, La, Sr, Ba, Nd, Sm and Er) favour polar over monoclinic HfO2, at 6.25%, more than those with a low one (Al, Ga, In, Mg, Co and Ni): 42 of 42 pairs go the right way. This met our marks. The order within either group wasn't tested. Which way HfO2's phases move with more Y, Sr, Ba, Mg or Ce, against experiment: 5 of 6 go the right way. This met our marks. The wrong one is Mg's."], "members": [{"member": "Hf0.5Zr0.5O2", "r²SCAN+rVV10": -37.6, "r²SCAN": -46.5, "PBEsol": -55.1, "LDA": -46.2, "HSE06": -56.2}, {"member": "HfO2", "r²SCAN+rVV10": -44.4, "r²SCAN": -55.6, "PBEsol": -60.5, "LDA": -52.1, "HSE06": -62.3}, {"member": "ZrO2", "r²SCAN+rVV10": -31.9, "r²SCAN": -38.0, "PBEsol": -50.8, "LDA": -41.6, "HSE06": -49.1}], "agreement": {"margin": 2.0, "all methods": {"on_each_member's_sign": {"agree": 3, "disagree": 0}, "on_each_pair's_order": {"agree": 3, "disagree": 0}}, "r²SCAN against r²SCAN+rVV10": {"on_each_member's_sign": {"agree": 3, "disagree": 0}, "on_each_pair's_order": {"agree": 3, "disagree": 0}, "mean_difference": -8.73, "mean_absolute_difference_as_percent_of_the_mean_size": 23.0, "mean_absolute_difference_in_changes_between_members_as_percent_of_their_mean_size": 40.8}, "PBEsol against r²SCAN+rVV10": {"on_each_member's_sign": {"agree": 3, "disagree": 0}, "on_each_pair's_order": {"agree": 3, "disagree": 0}, "mean_difference": -17.5, "mean_absolute_difference_as_percent_of_the_mean_size": 46.1, "mean_absolute_difference_in_changes_between_members_as_percent_of_their_mean_size": 22.4}, "LDA against r²SCAN+rVV10": {"on_each_member's_sign": {"agree": 3, "disagree": 0}, "on_each_pair's_order": {"agree": 3, "disagree": 0}, "mean_difference": -8.67, "mean_absolute_difference_as_percent_of_the_mean_size": 22.8, "mean_absolute_difference_in_changes_between_members_as_percent_of_their_mean_size": 16.0}, "HSE06 against r²SCAN+rVV10": {"on_each_member's_sign": {"agree": 3, "disagree": 0}, "on_each_pair's_order": {"agree": 3, "disagree": 0}, "mean_difference": -17.9, "mean_absolute_difference_as_percent_of_the_mean_size": 47.1, "mean_absolute_difference_in_changes_between_members_as_percent_of_their_mean_size": 11.2}}}, {"quantity": "the tetragonal (P4₂/nmc) phase's energy over that of the polar phase in the film's named orientation, in meV per formula unit", "methods_and_checks": ["DFT, from structures that the learned potential PET-MAD proposed. Each semilocal functional has its own relaxations, and any other method is a single point on those of r²SCAN+rVV10. A film is a bulk cell, strained from its own composition's stress-free polar phase. This phase takes its lowest orientation on that plane in r²SCAN+rVV10, while the polar one that it's set against isn't turned. The other methods mostly keep that orientation, which needn't be their lowest. The nearest checks against measurements follow, for r²SCAN+rVV10. The tetragonal phase's energy over the monoclinic's at 0 K, against the heats of that change in hot HfO2 and ZrO2: 28% too high on 2 values (mark 30%); the change is 98% off. This missed our marks. Whether the dopants with which one lab found a high remanent polarisation (Y, La, Sr, Ba, Nd, Sm and Er) favour polar over monoclinic HfO2, at 6.25%, more than those with a low one (Al, Ga, In, Mg, Co and Ni): 42 of 42 pairs go the right way. This met our marks. The order within either group wasn't tested. Which way HfO2's phases move with more Y, Sr, Ba, Mg or Ce, against experiment: 5 of 6 go the right way. This met our marks. The wrong one is Mg's."], "members": [{"member": "Hf0.5Zr0.5O2", "note": "Its own record lists a doubt. The cell that is listed as tetragonal is so only on average. It has distorted with the cell's own period, and only 50% of the Hf and Zr that could have eight bonds keep them. An undistorted tetragonal phase would lie higher.", "r²SCAN+rVV10": 25.9, "r²SCAN": 20.4, "PBEsol": 24.7, "LDA": 29.8, "HSE06": 14.7}, {"member": "HfO2", "note": "Its own record lists a doubt. The cell that is listed as tetragonal is so only on average. It has distorted with the cell's own period, and only 50% of the Hf and Zr that could have eight bonds keep them. An undistorted tetragonal phase would lie higher.", "r²SCAN+rVV10": 40.9, "r²SCAN": 33.6, "PBEsol": 37.0, "LDA": 44.6, "HSE06": 26.0}, {"member": "ZrO2", "note": "Its own record lists a doubt. Of the Hf and Zr that could have eight bonds in the tetragonal cell, fewer keep them in r²SCAN (54%) and PBEsol (54%) than in r²SCAN+rVV10 (82%). So that cell has distorted there, and part of the difference between the functionals is one of structure.", "r²SCAN+rVV10": 8.0, "PBEsol": 10.1, "LDA": 10.3, "HSE06": 3.0}]}, {"quantity": "the best-oriented polar phase's energy over that of the polar phase in the film's named orientation, in meV per formula unit", "methods_and_checks": ["DFT, from structures that the learned potential PET-MAD proposed. Each semilocal functional has its own relaxations, and any other method is a single point on those of r²SCAN+rVV10. A film is a bulk cell, strained from its own composition's stress-free polar phase. This phase takes its lowest orientation on that plane in r²SCAN+rVV10, while the polar one that it's set against isn't turned. The other methods mostly keep that orientation, which needn't be their lowest. The nearest checks against measurements follow, for r²SCAN+rVV10. The tetragonal phase's energy over the monoclinic's at 0 K, against the heats of that change in hot HfO2 and ZrO2: 28% too high on 2 values (mark 30%); the change is 98% off. This missed our marks. Whether the dopants with which one lab found a high remanent polarisation (Y, La, Sr, Ba, Nd, Sm and Er) favour polar over monoclinic HfO2, at 6.25%, more than those with a low one (Al, Ga, In, Mg, Co and Ni): 42 of 42 pairs go the right way. This met our marks. The order within either group wasn't tested. Which way HfO2's phases move with more Y, Sr, Ba, Mg or Ce, against experiment: 5 of 6 go the right way. This met our marks. The wrong one is Mg's."], "members": [{"member": "Hf0.5Zr0.5O2", "r²SCAN+rVV10": 0.0, "r²SCAN": 0.0, "PBEsol": 0.0, "LDA": 0.0, "HSE06": 0.0}, {"member": "HfO2", "r²SCAN+rVV10": 0.0, "r²SCAN": 0.0, "PBEsol": 0.0, "LDA": 0.0, "HSE06": 0.0}, {"member": "ZrO2", "r²SCAN+rVV10": 0.0, "r²SCAN": 0.0, "PBEsol": 0.0, "LDA": 0.0, "HSE06": 0.0}], "agreement": {"margin": 2.0, "all methods": {"on_each_member's_sign": {"agree": 0, "disagree": 0, "too_close_to_tell": 3}, "on_each_pair's_order": {"agree": 0, "disagree": 0, "too_close_to_tell": 3}}, "r²SCAN against r²SCAN+rVV10": {"on_each_member's_sign": {"agree": 0, "disagree": 0, "too_close_to_tell": 3}, "on_each_pair's_order": {"agree": 0, "disagree": 0, "too_close_to_tell": 3}, "mean_difference": 0.0, "mean_absolute_difference_as_percent_of_the_mean_size": null, "mean_absolute_difference_in_changes_between_members_as_percent_of_their_mean_size": null}, "PBEsol against r²SCAN+rVV10": {"on_each_member's_sign": {"agree": 0, "disagree": 0, "too_close_to_tell": 3}, "on_each_pair's_order": {"agree": 0, "disagree": 0, "too_close_to_tell": 3}, "mean_difference": 0.0, "mean_absolute_difference_as_percent_of_the_mean_size": null, "mean_absolute_difference_in_changes_between_members_as_percent_of_their_mean_size": null}, "LDA against r²SCAN+rVV10": {"on_each_member's_sign": {"agree": 0, "disagree": 0, "too_close_to_tell": 3}, "on_each_pair's_order": {"agree": 0, "disagree": 0, "too_close_to_tell": 3}, "mean_difference": 0.0, "mean_absolute_difference_as_percent_of_the_mean_size": null, "mean_absolute_difference_in_changes_between_members_as_percent_of_their_mean_size": null}, "HSE06 against r²SCAN+rVV10": {"on_each_member's_sign": {"agree": 0, "disagree": 0, "too_close_to_tell": 3}, "on_each_pair's_order": {"agree": 0, "disagree": 0, "too_close_to_tell": 3}, "mean_difference": 0.0, "mean_absolute_difference_as_percent_of_the_mean_size": null, "mean_absolute_difference_in_changes_between_members_as_percent_of_their_mean_size": null}}}, {"quantity": "the polar phase's gap, in eV", "methods_and_checks": ["DFT, from structures that the learned potential PET-MAD proposed. Each semilocal functional has its own relaxations, and any other method is a single point on those of r²SCAN+rVV10. A film is a bulk cell, strained from its own composition's stress-free polar phase. The gap counts a defect's level. The nearest checks against measurements follow. The HSE06 gap, against a film of Hf0.5Zr0.5O2: 6% too high on 1 value (mark 10%). This met our marks."], "members": [{"member": "Hf0.5Zr0.5O2", "r²SCAN+rVV10": 3.33, "r²SCAN": 3.35, "PBEsol": 2.95, "LDA": 2.97, "HSE06": 4.61}, {"member": "HfO2", "r²SCAN+rVV10": 3.3, "r²SCAN": 3.31, "PBEsol": 2.92, "LDA": 2.95, "HSE06": 4.59}, {"member": "ZrO2", "r²SCAN+rVV10": 3.35, "r²SCAN": 3.38, "PBEsol": 2.95, "LDA": 2.96, "HSE06": 4.61}], "agreement": {"margin": 0.03, "all methods": {"on_each_member's_sign": {"agree": 3, "disagree": 0}, "on_each_pair's_order": {"agree": 0, "disagree": 0, "too_close_to_tell": 3}}, "r²SCAN against r²SCAN+rVV10": {"on_each_member's_sign": {"agree": 3, "disagree": 0}, "on_each_pair's_order": {"agree": 1, "disagree": 0, "too_close_to_tell": 2}, "mean_difference": 0.02, "mean_absolute_difference_as_percent_of_the_mean_size": 0.6, "mean_absolute_difference_in_changes_between_members_as_percent_of_their_mean_size": 40.0}, "PBEsol against r²SCAN+rVV10": {"on_each_member's_sign": {"agree": 3, "disagree": 0}, "on_each_pair's_order": {"agree": 0, "disagree": 0, "too_close_to_tell": 3}, "mean_difference": -0.387, "mean_absolute_difference_as_percent_of_the_mean_size": 11.6, "mean_absolute_difference_in_changes_between_members_as_percent_of_their_mean_size": 40.0}, "LDA against r²SCAN+rVV10": {"on_each_member's_sign": {"agree": 3, "disagree": 0}, "on_each_pair's_order": {"agree": 0, "disagree": 0, "too_close_to_tell": 3}, "mean_difference": -0.367, "mean_absolute_difference_as_percent_of_the_mean_size": 11.0, "mean_absolute_difference_in_changes_between_members_as_percent_of_their_mean_size": 80.0}, "HSE06 against r²SCAN+rVV10": {"on_each_member's_sign": {"agree": 3, "disagree": 0}, "on_each_pair's_order": {"agree": 0, "disagree": 0, "too_close_to_tell": 3}, "mean_difference": 1.28, "mean_absolute_difference_as_percent_of_the_mean_size": 38.4, "mean_absolute_difference_in_changes_between_members_as_percent_of_their_mean_size": 60.0}}}, {"quantity": "the barrier to uniform reversal by the tetragonal structure, in meV per formula unit", "methods_and_checks": ["DFT, from structures that the learned potential PET-MAD proposed. Each semilocal functional has its own relaxations, and any other method is a single point on those of r²SCAN+rVV10. A film is a bulk cell, strained from its own composition's stress-free polar phase. A barrier is its top over the starting state, so it leaves out the larger climb from any lower structure on the way. Barriers have no measured values. The nearest checks against measurements follow, for r²SCAN+rVV10. The steepest slope of a uniform reversal's energy against its polarisation, on the route where it's least, against the coercive fields along c of (111) HfO2 films with Ce, Y or Zr: 7.7 times as large on 5 values (mark 50%). This missed our marks. Films switch by nuclei and moving walls."], "members": [{"member": "Hf0.5Zr0.5O2", "note": "Its own record lists a doubt. In r²SCAN the band by the tetragonal structure settled on another way than in r²SCAN+rVV10, so its top (36.2 meV per formula unit) isn't counted as this route's barrier.", "r²SCAN+rVV10": 52.4, "PBEsol": 50.1, "LDA": 55.6, "HSE06": 44.9}, {"member": "HfO2", "note": "Its own record lists a doubt. In r²SCAN the band by the tetragonal structure falls into another phase, and has its top between two forms of that, so its top (54.1 meV per formula unit) isn't counted as this route's barrier.", "r²SCAN+rVV10": 63.3, "PBEsol": 55.0, "LDA": 65.5, "HSE06": 51.7}, {"member": "ZrO2", "note": "Its own record lists a doubt. In r²SCAN the band by the tetragonal structure settled on another way than in r²SCAN+rVV10, so its top (23.5 meV per formula unit) isn't counted as this route's barrier.", "r²SCAN+rVV10": 38.3, "PBEsol": 37.7, "LDA": 42.4, "HSE06": 34.1}], "agreement": {"margin": 2.0, "all methods": {"on_each_member's_sign": {"agree": 3, "disagree": 0}, "on_each_pair's_order": {"agree": 3, "disagree": 0}}, "PBEsol against r²SCAN+rVV10": {"on_each_member's_sign": {"agree": 3, "disagree": 0}, "on_each_pair's_order": {"agree": 3, "disagree": 0}, "mean_difference": -3.73, "mean_absolute_difference_as_percent_of_the_mean_size": 7.3, "mean_absolute_difference_in_changes_between_members_as_percent_of_their_mean_size": 30.8}, "LDA against r²SCAN+rVV10": {"on_each_member's_sign": {"agree": 3, "disagree": 0}, "on_each_pair's_order": {"agree": 3, "disagree": 0}, "mean_difference": 3.17, "mean_absolute_difference_as_percent_of_the_mean_size": 6.2, "mean_absolute_difference_in_changes_between_members_as_percent_of_their_mean_size": 7.6}, "HSE06 against r²SCAN+rVV10": {"on_each_member's_sign": {"agree": 3, "disagree": 0}, "on_each_pair's_order": {"agree": 3, "disagree": 0}, "mean_difference": -7.77, "mean_absolute_difference_as_percent_of_the_mean_size": 15.1, "mean_absolute_difference_in_changes_between_members_as_percent_of_their_mean_size": 29.6}}}, {"quantity": "the barrier to uniform reversal across the cation planes, in meV per formula unit", "methods_and_checks": ["DFT, from structures that the learned potential PET-MAD proposed. Each semilocal functional has its own relaxations, and any other method is a single point on those of r²SCAN+rVV10. A film is a bulk cell, strained from its own composition's stress-free polar phase. A barrier is its top over the starting state, so it leaves out the larger climb from any lower structure on the way. Barriers have no measured values. The nearest checks against measurements follow, for r²SCAN+rVV10. The steepest slope of a uniform reversal's energy against its polarisation, on the route where it's least, against the coercive fields along c of (111) HfO2 films with Ce, Y or Zr: 7.7 times as large on 5 values (mark 50%). This missed our marks. Films switch by nuclei and moving walls."], "members": [{"member": "Hf0.5Zr0.5O2", "r²SCAN+rVV10": 122.4, "r²SCAN": 138.6, "PBEsol": 123.5, "LDA": 118.7, "HSE06": 151.7}, {"member": "HfO2", "r²SCAN+rVV10": 138.2, "r²SCAN": 152.8, "PBEsol": 138.4, "LDA": 134.7, "HSE06": 163.6}, {"member": "ZrO2", "r²SCAN+rVV10": 107.1, "r²SCAN": 125.9, "PBEsol": 109.0, "LDA": 102.7, "HSE06": 142.5}], "agreement": {"margin": 2.0, "all methods": {"on_each_member's_sign": {"agree": 3, "disagree": 0}, "on_each_pair's_order": {"agree": 3, "disagree": 0}}, "r²SCAN against r²SCAN+rVV10": {"on_each_member's_sign": {"agree": 3, "disagree": 0}, "on_each_pair's_order": {"agree": 3, "disagree": 0}, "mean_difference": 16.5, "mean_absolute_difference_as_percent_of_the_mean_size": 13.5, "mean_absolute_difference_in_changes_between_members_as_percent_of_their_mean_size": 13.5}, "PBEsol against r²SCAN+rVV10": {"on_each_member's_sign": {"agree": 3, "disagree": 0}, "on_each_pair's_order": {"agree": 3, "disagree": 0}, "mean_difference": 1.07, "mean_absolute_difference_as_percent_of_the_mean_size": 0.9, "mean_absolute_difference_in_changes_between_members_as_percent_of_their_mean_size": 5.5}, "LDA against r²SCAN+rVV10": {"on_each_member's_sign": {"agree": 3, "disagree": 0}, "on_each_pair's_order": {"agree": 3, "disagree": 0}, "mean_difference": -3.87, "mean_absolute_difference_as_percent_of_the_mean_size": 3.2, "mean_absolute_difference_in_changes_between_members_as_percent_of_their_mean_size": 2.9}, "HSE06 against r²SCAN+rVV10": {"on_each_member's_sign": {"agree": 3, "disagree": 0}, "on_each_pair's_order": {"agree": 3, "disagree": 0}, "mean_difference": 30.0, "mean_absolute_difference_as_percent_of_the_mean_size": 24.5, "mean_absolute_difference_in_changes_between_members_as_percent_of_their_mean_size": 32.2}}}, {"quantity": "the barrier on the lowest free path found, in meV per formula unit", "methods_and_checks": ["DFT, from structures that the learned potential PET-MAD proposed. Each semilocal functional has its own relaxations, and any other method is a single point on those of r²SCAN+rVV10. A film is a bulk cell, strained from its own composition's stress-free polar phase. A barrier is its top over the starting state, so it leaves out the larger climb from any lower structure on the way. On a free path the rows of atoms needn't reverse in step, so its barrier depends on the cell's size. The main method is r²SCAN+rVV10. The other methods have only the saddle that is highest in the main one. Barriers have no measured values. The nearest checks against measurements follow, for r²SCAN+rVV10. The steepest slope of a uniform reversal's energy against its polarisation, on the route where it's least, against the coercive fields along c of (111) HfO2 films with Ce, Y or Zr: 7.7 times as large on 5 values (mark 50%). This missed our marks. Films switch by nuclei and moving walls."], "members": [{"member": "Hf0.5Zr0.5O2", "note": "Its own record lists a doubt. On the free path HSE06 has only a point at the r²SCAN+rVV10 top, and is much lower there. Its own top may lie elsewhere on that path and be higher.", "r²SCAN+rVV10": 32.7, "r²SCAN": 26.1, "PBEsol": 33.1, "LDA": 38.4, "HSE06": 21.5}, {"member": "HfO2", "note": "Its own record lists a doubt. In PET-MAD the free path passes through a structure 60 meV per formula unit below both polar states. The barrier that is given counts from the start, and the climb out of that structure is larger.", "r²SCAN+rVV10": 32.4, "PBEsol": 28.5, "LDA": 29.6}, {"member": "ZrO2", "note": "Its own record lists a doubt. On the free path HSE06 has only a point at the r²SCAN+rVV10 top, and is much lower there. Its own top may lie elsewhere on that path and be higher.", "r²SCAN+rVV10": 16.8, "r²SCAN": 12.0, "PBEsol": 19.4, "LDA": 22.5, "HSE06": 8.8}]}, {"quantity": "the polarisation that reverses by the tetragonal structure, in μC/cm²", "methods_and_checks": ["DFT, from structures that the learned potential PET-MAD proposed. Each semilocal functional has its own relaxations, and any other method is a single point on those of r²SCAN+rVV10. A film is a bulk cell, strained from its own composition's stress-free polar phase. The nearest checks against measurements follow, for r²SCAN+rVV10. The polarisation by the tetragonal route, against spontaneous ones inferred from Y-doped HfO2 films: 12% off on 3 values (mark 20%). This met our marks. That polarisation, against √3 times the remanent one of (111) HfO2 films with Ce, Y or Zr: 2.1 times as large on 5 values (mark 20%); the changes are 46% off; 2 of 2 go the right way. This missed our marks. A remanent value counts only the part of a film that is polar and switches."], "members": [{"member": "Hf0.5Zr0.5O2", "r²SCAN+rVV10": 53.3, "r²SCAN": 48.8, "PBEsol": 54.3, "LDA": 58.1}, {"member": "HfO2", "r²SCAN+rVV10": 54.4, "r²SCAN": 50.6, "PBEsol": 55.0, "LDA": 58.5}, {"member": "ZrO2", "r²SCAN+rVV10": 51.3, "r²SCAN": 45.5, "PBEsol": 53.2, "LDA": 57.5}], "agreement": {"margin": 0.3, "all methods": {"on_each_member's_sign": {"agree": 3, "disagree": 0}, "on_each_pair's_order": {"agree": 3, "disagree": 0}}, "r²SCAN against r²SCAN+rVV10": {"on_each_member's_sign": {"agree": 3, "disagree": 0}, "on_each_pair's_order": {"agree": 3, "disagree": 0}, "mean_difference": -4.7, "mean_absolute_difference_as_percent_of_the_mean_size": 8.9, "mean_absolute_difference_in_changes_between_members_as_percent_of_their_mean_size": 64.5}, "PBEsol against r²SCAN+rVV10": {"on_each_member's_sign": {"agree": 3, "disagree": 0}, "on_each_pair's_order": {"agree": 3, "disagree": 0}, "mean_difference": 1.17, "mean_absolute_difference_as_percent_of_the_mean_size": 2.2, "mean_absolute_difference_in_changes_between_members_as_percent_of_their_mean_size": 41.9}, "LDA against r²SCAN+rVV10": {"on_each_member's_sign": {"agree": 3, "disagree": 0}, "on_each_pair's_order": {"agree": 3, "disagree": 0}, "mean_difference": 5.03, "mean_absolute_difference_as_percent_of_the_mean_size": 9.5, "mean_absolute_difference_in_changes_between_members_as_percent_of_their_mean_size": 67.7}}}, {"quantity": "the polarisation that reverses across the cation planes, in μC/cm²", "methods_and_checks": ["DFT, from structures that the learned potential PET-MAD proposed. Each semilocal functional has its own relaxations, and any other method is a single point on those of r²SCAN+rVV10. A film is a bulk cell, strained from its own composition's stress-free polar phase. The nearest checks against measurements follow, for r²SCAN+rVV10. The polarisation by the tetragonal route, against spontaneous ones inferred from Y-doped HfO2 films: 12% off on 3 values (mark 20%). This met our marks. That polarisation, against √3 times the remanent one of (111) HfO2 films with Ce, Y or Zr: 2.1 times as large on 5 values (mark 20%); the changes are 46% off; 2 of 2 go the right way. This missed our marks. A remanent value counts only the part of a film that is polar and switches."], "members": [{"member": "Hf0.5Zr0.5O2", "r²SCAN+rVV10": 70.0, "r²SCAN": 73.9, "PBEsol": 69.2, "LDA": 67.3}, {"member": "HfO2", "r²SCAN+rVV10": 69.8, "r²SCAN": 72.8, "PBEsol": 69.2, "LDA": 67.7}, {"member": "ZrO2", "r²SCAN+rVV10": 71.2, "r²SCAN": 76.9, "PBEsol": 69.8, "LDA": 67.3}], "agreement": {"margin": 0.3, "all methods": {"on_each_member's_sign": {"agree": 3, "disagree": 0}, "on_each_pair's_order": {"agree": 0, "disagree": 2, "too_close_to_tell": 1}}, "r²SCAN against r²SCAN+rVV10": {"on_each_member's_sign": {"agree": 3, "disagree": 0}, "on_each_pair's_order": {"agree": 2, "disagree": 0, "too_close_to_tell": 1}, "mean_difference": 4.2, "mean_absolute_difference_as_percent_of_the_mean_size": 6.0, "mean_absolute_difference_in_changes_between_members_as_percent_of_their_mean_size": 192.9}, "PBEsol against r²SCAN+rVV10": {"on_each_member's_sign": {"agree": 3, "disagree": 0}, "on_each_pair's_order": {"agree": 2, "disagree": 0, "too_close_to_tell": 1}, "mean_difference": -0.933, "mean_absolute_difference_as_percent_of_the_mean_size": 1.3, "mean_absolute_difference_in_changes_between_members_as_percent_of_their_mean_size": 57.1}, "LDA against r²SCAN+rVV10": {"on_each_member's_sign": {"agree": 3, "disagree": 0}, "on_each_pair's_order": {"agree": 0, "disagree": 1, "too_close_to_tell": 2}, "mean_difference": -2.9, "mean_absolute_difference_as_percent_of_the_mean_size": 4.1, "mean_absolute_difference_in_changes_between_members_as_percent_of_their_mean_size": 128.6}}}]}